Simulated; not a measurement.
{"formula": "MgNb2O6", "space_group": "P2_1/c", "property": "lattice thermal conductivity", "of": {"temperature_K": 600}, "method": {"name": "the phonons' Boltzmann equation with three-phonon, four-phonon and isotope scattering, and wave-like tunnelling between branches, on forces from r²SCAN", "program": "The DFT code, phono3py 4.13 and FourPhonon 1.3, with our own scripts for the force constants", "known_error": "In our test of r²SCAN near 300 K on 7 crystals with such strongly damped phonons, it was typically a factor of 1.4 from the measured value, and mostly too low."}, "notes": ["The crystal is taken as perfectly ordered, and any mixing of its elements on one kind of site, as in a solid solution, would usually lower the conductivity, and greatly if their masses differ widely.", "The conductivity is a mean over directions, for the perfect lattice as it is at 0 K, whether or not that survives to this temperature.", "The force constants were fitted to the forces in 78 randomly displaced supercells, with Born charges found by perturbation theory with r²SCAN.", "The strongest bonds set the cubic forces' share, which says little of a loosely held atom.", "The carriers' medians are weighted by the heat that each mode carries, and that of the free path needn't be the product of the other two. These medians follow whichever modes still carry the heat, so more scattering can raise them.", "Branches are counted from the lowest at each wavevector.", "The phonons' mesh has 405 wavevectors, and a listed mode's share of the heat is that of all its equivalent wavevectors together. The modes nearest Γ also stand for the longer waves that the mesh misses, so their shares, and those of the lowest frequencies, depend on the mesh.", "Tunnelling between branches is in the conductivity, and is left out of the shares of the heat and of the medians.", "An element's sites are numbered in the order in which the structure lists them.", "Wavevectors q are in the reciprocal axes of the conventional cell.", "The remaining notes are on the crystal's structure and ground state.", "In a wide-gap oxide of Ti, V, Nb, Ta, Mo or W, the gap in r²SCAN is typically 0 to 15% below the measured edge of absorption, by our tests."], "caution": "Some of these results are doubtful; see the notes after them.", "structure": {"cell": {"a": 5.229, "b": 4.779, "c": 9.949, "beta": 120.06}, "sites": [["Mg", "2a", 0, 0, 0], ["Nb", "4e", 0.3192, 0.0474, 0.8144], ["O", "4e", 0.0032, 0.2289, 0.1767], ["O", "4e", 0.3361, 0.1897, 0.9974], ["O", "4e", 0.3528, 0.7415, 0.6801]], "relaxed_in": "r²SCAN", "starting_structure": "a calculated one from the Alexandria database"}, "values": {"conductivity_W_per_m_K": 2.7, "conductivity_by_axis_W_per_m_K": {"a": 3.3, "b": 2.4, "c": 2.9}, "principal_conductivities_W_per_m_K": [2.4, 2.4, 3.4], "isotopically_pure_conductivity_W_per_m_K": 2.7, "conductivity_in_100_nm_grains_W_per_m_K": 2.4, "conductivity_by_axis_within_one_100_nm_grain_W_per_m_K": {"a": 3.0, "b": 2.1, "c": 2.5}, "frequency_below_which_heat_is_carried_in_100_nm_grains_cm-1": {"50%": 87, "90%": 335}, "percent_of_heat_by_the_lowest_three_branches_in_100_nm_grains": 60, "lattice_thermal_diffusivity_mm2_per_s": 0.86, "isochoric_heat_capacity_MJ_per_m3_K": 3.17, "heat_carriers": {"median_free_path_nm": 10, "median_speed_km_per_s": 3.2, "median_lifetime_ps": 2.5, "percent_of_heat_capacity_that_carries_half_the_heat": 0.79}, "frequency_below_which_heat_is_carried_cm-1": {"50%": 73, "90%": 297}, "percent_of_heat_by_frequency_cm-1": {"0 to 50": 28, "50 to 100": 37, "100 to 150": 15, "150 to 200": 6, "200 to 250": 3, "250 to 300": 3, "300 to 350": 2, "350 to 400": 2, "400 to 450": 1, "over 450": 5}, "percent_of_heat_by_branch": {"1": 23, "2": 24, "3": 19, "4": 4, "5": 8, "6": 3, "7 to 54": 20}, "modes_that_carry_the_most_heat": [{"branch": 2, "at": "q = (1/9, 0, −1/5)", "equivalent_wavevectors": 2, "frequency_cm-1": 35, "speed_km_per_s": 4.3, "lifetime_ps": 19, "percent_of_heat": 3.1}, {"branch": 1, "at": "q = (0, 1/9, 1/5)", "equivalent_wavevectors": 4, "frequency_cm-1": 32, "speed_km_per_s": 2.9, "lifetime_ps": 24, "percent_of_heat": 3.1}, {"branch": 3, "at": "q = (0, 1/9, 0)", "equivalent_wavevectors": 2, "frequency_cm-1": 42, "speed_km_per_s": 5.3, "lifetime_ps": 11, "percent_of_heat": 2.9}, {"branch": 3, "at": "q = (1/9, 0, −1/5)", "equivalent_wavevectors": 2, "frequency_cm-1": 61, "speed_km_per_s": 7.5, "lifetime_ps": 5.6, "percent_of_heat": 2.7}, {"branch": 3, "at": "q = (0, 0, 1/5)", "equivalent_wavevectors": 2, "frequency_cm-1": 53, "speed_km_per_s": 6.7, "lifetime_ps": 6.3, "percent_of_heat": 2.5}, {"branch": 2, "at": "q = (1/9, 1/9, −1/5)", "equivalent_wavevectors": 4, "frequency_cm-1": 44, "speed_km_per_s": 3.8, "lifetime_ps": 8.9, "percent_of_heat": 2.0}, {"branch": 2, "at": "q = (1/9, 0, 0)", "equivalent_wavevectors": 2, "frequency_cm-1": 35, "speed_km_per_s": 4.3, "lifetime_ps": 11, "percent_of_heat": 1.8}, {"branch": 1, "at": "q = (1/9, 1/9, 0)", "equivalent_wavevectors": 4, "frequency_cm-1": 37, "speed_km_per_s": 3.3, "lifetime_ps": 11, "percent_of_heat": 1.8}], "heat_capacity_weighted_anharmonic_linewidth_percent_of_frequency": 5.8, "cubic_forces_at_classical_thermal_displacements_percent_of_harmonic": 20, "four_phonon_percent_of_heat_carrying_phonons_scattering": 9, "tunnelling_percent_of_conductivity": 29}, "ground_state": {"method": "r²SCAN", "program": "dft", "energy_above_hull_meV_per_atom": 81, "magnetic_order": "none"}, "notes_on_the_results": {"notes": ["The direction of the lowest principal value lies 14° from the normal to a and b.", "The conductivity would be 8% higher without four-phonon scattering, and unchanged in the relaxation-time approximation.", "Our own correction for the longest sound waves, which phono3py's mesh samples poorly, gives 11% of the conductivity.", "The grains' walls are taken to scatter every phonon. The conductivity in grains includes 0.78 W/(m K) of tunnelling, which was calculated again with the walls' scattering added to the modes' widths. The values by axis within one grain include tunnelling.", "Tunnelling isn't calculated again for the mean values without four-phonon scattering and with one isotope of each element, but is held at 0.78 W/(m K).", "By the fitted force constants, the lowest optical mode at Γ is 77 cm⁻¹, moving the atoms mostly along b, with 77% of its kinetic energy on Nb and 23% on O (12% on O3); and the lowest mode of the waves that double the cell, at q = (0, 0, 1/2), is 51 cm⁻¹, moving the atoms mostly along b, with 71% of its kinetic energy on Nb and 24% on O. A mode can be low because its atoms are heavy, so these shares needn't show which atom is held most loosely.", "At 600 K its phonons are strongly damped. Heat then also shifts their frequencies, which is left out, and can change the value by a third or more.", "A separate calculation of its harmonic spectrum, by frozen waves, found no imaginary mode at its own wavevectors.", "The remaining notes are on the crystal's structure and ground state.", "The crystal lies 81 meV per atom above another structure of this formula, a measured one (COD 9012222) in space group Pbcn."]}, "run_times": {"this_property": ["Drawing of randomly displaced supercells: 2 s on 4 vCPUs (AMD EPYC).", "r²SCAN single point, 74 runs: from 7 s (54 atoms, 2×2×2 k-mesh) to 32 s (90 atoms, 2×2×2 k-mesh) on 16 vCPUs (AMD EPYC), summing to 16 min.", "r²SCAN single point, 8 runs: from 17 s (54 atoms, 6 k-points) to 28 s (72 atoms, 4 k-points) on 4 vCPUs (AMD EPYC), summing to 2.7 min.", "r²SCAN DFPT permittivity and Born charges with their ground state (18 atoms, 48 k-points, further k-points of its own for the field's response): 12 s on 16 vCPUs (AMD EPYC).", "phono3py and FourPhonon, phonon Boltzmann transport with three-phonon scattering and randomly sampled four-phonon processes, after a fit of force constants to given forces (18 atoms, 405 three-phonon q-points): 7.4 min on 16 vCPUs (AMD EPYC).", "Together these used 6.6 vCPU-hours."]}}